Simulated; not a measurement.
{"formula": "Ca2GaTaO6", "space_group": "C2/m", "property": "phonon spectrum", "method": {"name": "harmonic phonons by finite displacements in r²SCAN", "program": "Our DFT code for the forces and phonopy 4.13 for the interpolation, with our own scripts for the force constants and sums", "known_error": "In our tests of r²SCAN, 11 of 136 crystals with a measured structure had an imaginary mode, and in 7 crystals whose lowest mode was at 20i to 73i cm⁻¹, VASP's lay within 9 cm⁻¹ of it."}, "notes": ["The force constants are from frozen waves at 6 distinct wavevectors, on a superlattice that is at least 10 Å across.", "The LO–TO splitting is from Born charges and ε∞ found by perturbation theory in our DFT code with r²SCAN.", "The zone's boundary is listed only where a wave doubles the cell.", "The dispersion's lines are in the reciprocal axes of the conventional cell, and run from Γ up to the wave that doubles the primitive cell. A point with * is interpolated, which is least sure for the lowest branches, and can make a real mode imaginary. At ζ = 0 the longitudinal modes have their shift for that direction.", "A negative frequency is an imaginary one.", "Wavevectors q are in the reciprocal axes of the conventional cell.", "The values leave out spin–orbit coupling.", "The remaining notes are on the crystal's structure and ground state.", "In a wide-gap oxide of Ti, V, Nb, Ta, Mo or W, the gap in r²SCAN is typically 0 to 15% below the measured edge of absorption, by our tests."], "caution": "Some of these results are doubtful; see the notes after them.", "structure": {"cell": {"a": 9.424, "b": 5.478, "c": 5.473, "beta": 125.26}, "sites": [["Ca", "4i", 0.251, 0, 0.7656], ["Ga", "2a", 0, 0, 0], ["Ta", "2d", 0, 0.5, 0.5], ["O", "4i", 0.2507, 0, 0.341], ["O", "8j", 0.049, 0.2492, 0.7993]], "relaxed_in": "r²SCAN", "starting_structure": "a calculated one, made by putting other elements into a structure from the Materials Project or the Crystallography Open Database and relaxing it with the learned potential PET-OMat"}, "values": {"has_imaginary_modes": true, "most_imaginary_frequency_cm-1": -118, "most_imaginary_at": "q = (1, 0, 0)", "highest_frequency_cm-1": 847, "optical_frequencies_at_gamma_cm-1": [89, 107, 113, 188, 199, 203, 220, 224, 227, 236, 253, 260, 278, 297, 304, 305, 308, 369, 436, 455, 475, 570, 581, 596, 607, 647, 847], "frequencies_at_zone_boundary_cm-1": {"q = (1, 0, 0)": [-118, 89, 91, 138, 138, 142, 185, 191, 193, 219, 219, 225, 264, 272, 288, 331, 332, 340, 342, 396, 399, 430, 463, 492, 587, 591, 599, 637, 751, 829], "q = (1, 0, 1/2)": [33, 102, 125, 125, 129, 137, 169, 178, 216, 216, 221, 236, 244, 246, 281, 293, 308, 316, 358, 391, 392, 412, 472, 519, 523, 534, 645, 648, 786, 832], "q = (1/2, 1/2, 0)": [63, 98, 102, 131, 138, 185, 186, 200, 208, 223, 234, 248, 250, 279, 286, 288, 306, 315, 370, 389, 395, 435, 452, 480, 512, 542, 637, 668, 785, 828], "q = (0, 0, 1/2)": [75, 93, 95, 131, 133, 147, 151, 166, 194, 221, 234, 236, 244, 270, 281, 298, 308, 330, 359, 372, 388, 427, 492, 508, 513, 527, 634, 654, 790, 835], "q = (1/2, 1/2, 1/2)": [87, 93, 133, 140, 149, 155, 158, 167, 181, 224, 240, 244, 253, 275, 292, 309, 311, 352, 361, 382, 392, 408, 475, 488, 578, 590, 611, 626, 777, 814]}, "dispersion_cm-1": {"(ζ, 0, 0)": {"ζ = 0": [0, 0, 0, 89, 107, 113, 194, 199, 203, 224, 227, 236, 252, 260, 278, 285, 297, 304, 305, 369, 436, 455, 467, 475, 570, 581, 607, 645, 749, 847], "ζ = 1/2*": [-96, 73, 96, 125, 136, 170, 172, 181, 181, 214, 223, 232, 253, 269, 290, 309, 317, 321, 324, 372, 421, 455, 467, 475, 565, 580, 601, 634, 762, 841], "ζ = 1": [-118, 89, 91, 138, 138, 142, 185, 191, 193, 219, 219, 225, 264, 272, 288, 331, 332, 340, 342, 396, 399, 430, 463, 492, 587, 591, 599, 637, 751, 829]}, "(0, ζ, 0)": {"ζ = 0": [0, 0, 0, 89, 107, 166, 188, 199, 203, 220, 224, 227, 245, 253, 273, 294, 304, 305, 307, 369, 436, 446, 455, 475, 570, 581, 596, 647, 765, 847], "ζ = 1/2*": [80, 97, 127, 130, 136, 164, 178, 182, 206, 214, 247, 256, 258, 276, 295, 308, 314, 317, 320, 380, 404, 437, 456, 480, 540, 575, 587, 675, 786, 826], "ζ = 1": [-118, 89, 91, 138, 138, 142, 185, 191, 193, 219, 219, 225, 264, 272, 288, 331, 332, 340, 342, 396, 399, 430, 463, 492, 587, 591, 599, 637, 751, 829]}, "(0, 0, ζ)": {"ζ = 0": [0, 0, 0, 89, 107, 113, 193, 199, 203, 224, 227, 234, 236, 260, 278, 279, 297, 305, 307, 358, 436, 455, 475, 504, 570, 581, 604, 607, 776, 847], "ζ = 1/4*": [44, 74, 99, 103, 125, 157, 177, 177, 181, 196, 214, 246, 257, 274, 275, 289, 306, 310, 315, 370, 422, 445, 482, 508, 539, 542, 623, 639, 782, 843], "ζ = 1/2": [75, 93, 95, 131, 133, 147, 151, 166, 194, 221, 234, 236, 244, 270, 281, 298, 308, 330, 359, 372, 388, 427, 492, 508, 513, 527, 634, 654, 790, 835]}}, "density_of_states": {"bin_width_cm-1": 50, "percent_of_modes": [1, 5, 11, 11, 12, 10, 11, 7, 5, 6, 3, 4, 5, 1, 0, 3, 3], "percent_imaginary": 0.6}, "mean_frequency_cm-1": null, "zero_point_energy_meV_per_atom": null, "vibrational_entropy_J_per_K_mol_atoms": null, "isochoric_heat_capacity_J_per_K_mol_atoms": null}, "ground_state": {"method": "r²SCAN", "program": "our DFT code", "energy_above_hull_meV_per_atom": 15, "magnetic_order": "none"}, "notes_on_the_results": {"notes": ["There are imaginary modes at 1 of the 6 wavevectors that were calculated. The lowest calculated mode is 118i cm⁻¹ at the zone-boundary point q = (1, 0, 0). It has 64% of its kinetic energy on O and 36% on Ca. O moves furthest. So the crystal would distort at 0 K, unless zero-point motion prevents it. Heat can make such a structure stable, which harmonic phonons can't show.", "The optical frequencies at Γ are without the shift of the longitudinal modes, which takes none above the highest.", "The sums over the modes don't count as values, since they need every mode to be real. With every imaginary mode, which is 0.6% of all, taken as a real one of the same size, the sums over the zone give a mean frequency of 339 cm⁻¹, a zero-point energy of 63.1 meV per atom, and at 298 K an entropy of 20.4 and a heat capacity of 19.6 J/(K·mol of atoms). The lowest gap in the spectrum runs from 675 to 748 cm⁻¹.", "The remaining notes are on the crystal's structure and ground state.", "The crystal lies 15 meV per atom above another structure of this formula, one from our own calculations in space group P2_1/c."]}, "run_times": {"this_property": ["Our DFT code, r²SCAN single point, 85 runs: from 7 s (10 atoms, 128 k-points) to 63 s (20 atoms, 64 k-points) on 4 vCPUs, summing to 34 min.", "Our DFT code, r²SCAN DFPT permittivity and Born charges with their ground state (10 atoms, 72 k-points, further k-points of its own for the field's response): 5 s on 16 vCPUs (AMD EPYC).", "phonopy, phonon spectrum and thermal properties from given force constants (10 atoms): 6 s on 4 vCPUs (AMD EPYC).", "phonopy, phonon density of states from given force constants (10 atoms): 3 s on 4 vCPUs (Intel Xeon).", "phonopy, phonon dispersion from given force constants (10 atoms): 1 s on 4 vCPUs (AMD EPYC).", "Together these used 2.3 vCPU-hours."]}}